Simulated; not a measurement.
{"formula": "NiRh2Cu", "space_group": "I-4m2", "property": "altermagnetism and spin splitting", "method": {"name": "r²SCAN", "program": "dft", "known_error": "Its classing of a given order agreed with a second analysis for all 137 antiferromagnets in our tests, so it is as sure as the calculated order and structure."}, "notes": ["In the calculated order, spins are opposed in half of the Ni–Ni pairs at 3.65 Å and in half at 4.53 Å. The real crystal's pattern can be another."], "caution": "The crystal's structure or ground state is in some doubt; see the notes after the results.", "values": {"is_altermagnet": false, "largest_spin_moment_within_a_sphere_μB": 0.33}, "structure": {"cell": {"a": 3.654, "c": 7.453}, "sites": [["Ni", "2a", 0, 0, 0], ["Rh", "2b", 0, 0, 0.5], ["Rh", "2c", 0, 0.5, 0.25], ["Cu", "2d", 0, 0.5, 0.75]], "relaxed_in": "r²SCAN", "starting_structure": "a calculated one from the Alexandria database"}, "ground_state": {"method": "r²SCAN", "program": "dft", "energy_above_hull_meV_per_atom": 52, "magnetic_order": "antiferromagnetic", "kind_of_order_is_decided_in_this_method": false}, "notes_on_the_results": {"notes": ["It isn't an altermagnet, since a translation takes one spin's atoms to the other's, which makes the two spins' bands the same at every k-point. None of the orders that were searched is one.", "The remaining notes are on the crystal's structure and ground state.", "The magnetic order is undecided, since the lowest states are too close to rank with confidence. Only some starts reach its moments, and DFT often gives such a metal moments that the real one lacks, so this one's may not be real."]}}